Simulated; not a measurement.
{"formula": "Ge4SeS3", "space_group": "P-1", "property": "core-level binding energy in X-ray photoemission", "of": {"line": "Se 3d5/2"}, "method": {"name": "HSE06 without the valence electrons' spin–orbit coupling, with a core electron taken out of one atom in a supercell of 64 atoms, and the valence electrons relaxed (ΔSCF)", "program": "dft", "known_error": "In our tests without moments, this calculation in HSE06 put 15 measured lines of elements past Ti too low by 0.4 to 2.8 eV, so only differences between one element's crystals should be set against measurements."}, "notes": ["The hole leaves the supercell charged. The DFT code adds 0.17 eV for its periodic images, with the electrons' permittivity of 10.9 to 11.7 that it gives in r²SCAN.", "Counted from the valence band's top, an energy tells as much of that top as of the atom's charge, and a spectrum that is counted from the Fermi level would lie higher.", "The energies are the calculation's own, with no measured line to set their scale. In the supercell, the DFT code's search for a lower state of the electrons was off. Satellites, vibrations and surfaces are left out.", "The remaining notes are on the crystal's structure and ground state.", "The gap in r²SCAN+rVV10 is typically 20 to 30% too narrow, by our tests."], "structure": {"cell": {"a": 5.772, "b": 5.772, "c": 11.264, "alpha": 101.97, "beta": 101.65, "gamma": 101.43}, "sites": [["Ge", "2i", 0.114, 0.2517, 0.117], ["Ge", "2i", 0.2436, 0.624, 0.6295], ["Ge", "2i", 0.2426, 0.8628, 0.3712], ["Ge", "2i", 0.3783, 0.2492, 0.8776], ["Se", "2i", 0.2989, 0.2984, 0.3498], ["S", "2i", 0.194, 0.2135, 0.6569], ["S", "2i", 0.2077, 0.6945, 0.1495], ["S", "2i", 0.2967, 0.8087, 0.8512]], "relaxed_in": "r²SCAN+rVV10", "starting_structure": "an ordered model of a disordered alloy, made by putting other elements into a structure from the Materials Project or the Crystallography Open Database and relaxing it with the learned potential PET-OMat"}, "values": {"binding_energy_from_the_valence_band_top_eV": 53.04, "counted_from": "the valence band's top"}, "ground_state": {"method": "r²SCAN+rVV10", "program": "dft", "energy_above_hull_meV_per_atom": 27, "magnetic_order": "none"}, "notes_on_the_results": {"notes": ["The same calculation in plain r²SCAN gives 54.23 eV. Part of that difference is the core's own, and alike in all of the element's crystals."]}, "run_times": {"this_property": ["HSE06 single point (16 atoms, 32 k-points): 40 s on 16 vCPUs (AMD EPYC).", "r²SCAN DFPT permittivity and Born charges with their ground state (16 atoms, 64 k-points, 120-point k-mesh for the density and further k-points of its own for the field's response): 2.3 min on 16 vCPUs (AMD EPYC).", "pydefect, image-charge correction: 3 s on 4 vCPUs (AMD EPYC).", "HSE06 ΔSCF core-level binding energy from a ground state and a spin-polarised core-hole run (64 atoms, 8 k-points): 91 min on 32 vCPUs (Intel Xeon).", "r²SCAN+rVV10 single point (16 atoms, 32 k-points): 14 s on 4 vCPUs (AMD EPYC).", "r²SCAN single point (16 atoms, 32 k-points): 16 s on 4 vCPUs (AMD EPYC).", "r²SCAN ΔSCF core-level binding energy from a ground state and a spin-polarised core-hole run (64 atoms, 8 k-points): 2.8 min on 16 vCPUs (AMD EPYC).", "Together these used 50 vCPU-hours."]}}